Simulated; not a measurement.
{"film": "amorphous In–Ga–Zn oxide (In:Ga:Zn = 10:1:1)", "defect": "an oxygen vacancy", "method": "Plane-wave PAW DFT in VASP 6.6.1, with the potentials In_d, Ga_d_GW, Zn, O and H, at 450 eV, in a periodic amorphous cell of about 72 metal atoms, made self-consistent at the one k-point (¼, ¼, ¼). Each run begins with a rough one in PBEsol, which in a charged cell gives a BRMIX warning, as it starts from neutral atoms. Every run is a single point at a structure that r²SCAN relaxed in our DFT code, in a cell that a learned potential had quenched. A defect's structure is a minimum from a search about one site. It needn't be the lowest there, nor its charge the stable one. The cell has one defect for about 100 O, and a uniform background cancels any charge. Its O are matched to the perfect film's by the least movement, which also names any vacant site, and a distance from the defect is from the nearest of that site and its H. r²SCAN and LAK are meta-GGAs, and HSE06 is a screened hybrid. A shift is a core electron's binding energy, as XPS sees it, less its element's mean in the perfect cell. An initial-state shift has no hole, and is that of the depth of r²SCAN's 1s level, for the metals too. A shift with the hole comes from the cost in total energy of taking an electron from one atom's O 1s, In 3d, Ga 2p or Zn 2p shell and out of the cell, while the valence electrons relax, without spin, and the atoms and the other core electrons are held. That cost less the 1s level's depth is set against its mean over eight O, or two atoms of that metal, drawn at random from the perfect cell, and the difference is added to the initial-state shift. A defect's cell is aligned with the perfect one on the levels of the half of the atoms that lie furthest from the defect. The atoms described are any hydroxyl's O, the nearest metal to any H on metal and, where electrons are trapped, the nearby metal or pair of metals whose spheres gain most s electrons in r²SCAN. Beside an H, those must also match the metals that hold the electrons in our DFT code. If that leaves no O or no metal, the most changed one is added, which is that within 4 Å whose 1s level the defect moves most, up or down. In, Ga and Zn count as bonded to O within 2.65, 2.35 and 2.5 Å, and to H within 2.45, 2.2 and 2.25, and H to O within 1.3.", "film's_making": "The film is modelled by 7 cubic, periodic and stoichiometric cells of 177 atoms, with no surface and no hydrogen of their own. A learned potential cooled each from a melt, at 30 K/ps from 1,900 to 700 K, at no pressure. Most compositions were cooled more slowly, but those like this one then tend to crystallise. 1 more of this film's cells was dropped for beginning to crystallise. r²SCAN relaxed the cells to zero pressure, though a cube keeps a shear stress of about 1 GPa, and aged them: it put a vacancy (neutral, and +2) or a proton at each O, or a hydride beside each metal atom, relaxed, undid that and relaxed again, and kept any form that was over 0.04 eV lower with no O–O or metal–metal bond. A wider search can still find lower ones. A sputtered or ALD film isn't made so, and its structure may differ.", "known_errors": "An initial-state shift can have the wrong sign beside a defect: in our first 450 or so defects, r²SCAN's hole added 0.4 to 1.0 eV at a hydroxyl, and took 0.3 to 1.0 eV from a metal with trapped electrons, 0.2 ± 0.1 from a hydride's metal and 0.1 ± 0.2 from an O beside a vacancy. Beside a charged defect that was alone, with no free carriers, the shifts would be roughly 0.2 eV higher for each positive charge and lower for each negative one, which can be 100% of them, and that isn't added. The few drawn atoms leave the zero of the shifts with a hole unsure by about 0.04 eV, or 8% of a shift of 0.5 eV. In five defects' cells, a cutoff of 600 eV or four k-points moved r²SCAN's shifts by at most 0.01 eV, or 2% of their mean size. Between gases, such shifts were within about 5% of those of PySCF with all electrons, though each metal had only two or three gases. No larger cell was tried, and no second code has repeated a film.", "lab_check": "Against hydroxyls' measured O 1s shifts in eight crystalline hydroxides and oxyhydroxides, r²SCAN's were 14% (0.16 eV) off on average, mostly too small, which passes our bar of 25%. LAK's and HSE06's were 12% off. In amorphous InGaZnO₄, ZnGa₂O₄ and ZnAl₂O₄, seven separations of O 1s from a metal's line, less the same in that metal's own oxide, were 92% (0.23 eV) off in r²SCAN, which misses that bar, though the sources themselves scatter by 0.1 to 0.3 eV. The shifts of metal–metal bonds in GaSe and InSe had the right sign and were 33% too small, but are too few for a test. No shift at a vacancy or a hydride was checked.", "series": "XPS shifts: oxygen vacancies in amorphous In–Ga–Zn oxide (In:Ga:Zn = 10:1:1)", "cell": {"name": "cell 6, site 79, from a later search", "atoms_with_no_defect": "In60 Ga6 Zn6 O105", "side_Å": 13.31, "film's_density_g/cm³": 6.57}, "charge": "+2", "metals_about_the_vacant_site_in_the_perfect_film": "In2Ga", "atoms_within_4_Å_of_the_defect_or_described_below,_by_their_numbers_in_this_cell,_xyz_in_Å": "the vacant site: 0.00 0.00 0.00; Ga 63: 1.34 0.12 0.01; O 125: 0.30 0.06 1.53; O 165: 0.16 0.94 -1.43; In 51: -1.87 0.17 -1.47; In 39: -1.08 -1.51 1.71; O 82: -2.44 -0.27 0.61; O 89: 1.99 -1.29 -1.03; O 149: -0.84 -2.77 -0.14; Zn 71: 0.54 -2.37 -1.64; O 168: 2.64 1.44 -0.35; O 162: -0.59 -1.30 -2.76; O 135: 2.88 -0.54 1.41; In 20: 1.25 2.84 -1.05; In 55: 1.58 -0.17 3.21; O 87: -2.93 1.89 -0.86; In 1: -2.87 1.70 1.34; O 154: -0.50 3.57 -0.22; In 37: 0.26 0.41 -3.72; O 148: 0.50 -2.86 2.51; O 136: 1.46 2.84 2.15; O 151: -3.12 -1.54 -1.91", "about_this_form": ["The perfect film here is a lower form of the cell, to which the search for this defect led, though the drawn atoms are the first form's.", "The film doesn't go back once this defect is undone, so its changes include a lasting rearrangement."], "atoms": [{"line": "O 1s of atom 136", "is": "the most changed O within 4 Å", "neighbours_(and_how_many_O_each_metal_has)": "In at 2.01 Å (5 O), In at 2.08 Å (6 O)", "from_the_defect_Å": 3.85, "in_the_perfect_film": "Ga at 2.03 Å (5 O), In at 2.11 Å (6 O), In at 2.16 Å (6 O)", "moved_from_there_Å": 0.38, "initial-state_shift_in_r²SCAN_eV": -0.86, "of_which_the_change_from_the_perfect_film_eV": -0.74, "shift_with_the_hole_eV": {"r²SCAN": -1.05, "LAK": -1.03, "HSE06": -1.12}}, {"line": "In 3d of atom 55", "is": "the most changed metal within 4 Å", "neighbours": "O at 2.05, 2.06, 2.13, 2.24 and 2.25 Å; nearest metal In at 3.10 Å", "from_the_defect_Å": 3.58, "in_the_perfect_film": "O at 2.07, 2.08, 2.10, 2.12 and 2.52 Å; nearest metal In at 3.13 Å", "moved_from_there_Å": 0.59, "initial-state_shift_in_r²SCAN_eV": -0.2, "of_which_the_change_from_the_perfect_film_eV": -0.35, "shift_with_the_hole_eV": {"r²SCAN": -0.17, "LAK": -0.19, "HSE06": -0.19}}], "other_atoms_within_4_Å": {"columns": "the atom (and its neighbours), its distance from the defect in Å, its initial-state shift in r²SCAN, and the change in that from the perfect film, in eV", "rows": ["Ga 63 (5 O) 1.35 -0.31 -0.10", "O 125 (In2Ga, was In3Ga) 1.56 -0.10 0.07", "O 165 (In3Ga, was In4) 1.72 -0.03 0.32", "In 51 (6 O, was 7 O) 2.38 0.03 0.20", "In 39 (6 O) 2.53 -0.41 -0.13", "O 82 (In4) 2.53 -0.41 0.11", "O 89 (InGaZn, was In3Zn) 2.58 -0.29 -0.02", "O 149 (In3Zn) 2.90 0.41 0.17", "Zn 71 (4 O, was 5 O) 2.93 -0.43 0.05", "O 168 (In3Ga, was In2Ga) 3.03 -0.28 -0.06", "O 162 (In3Zn) 3.10 0.04 0.21", "O 135 (In3Ga) 3.25 -0.29 -0.47", "In 20 (5 O) 3.28 -0.20 0.03", "O 87 (In4) 3.59 -0.10 -0.44", "In 1 (5 O) 3.59 0.17 0.00", "O 154 (In3) 3.61 -0.39 -0.18", "In 37 (6 O) 3.75 -0.03 0.32", "O 148 (In3, was In4) 3.84 0.12 -0.10", "O 151 (In3Ga) 3.97 0.31 0.16"]}, "initial-state_shifts_in_r²SCAN_of_the_cell's_104_O": {"mean_change_from_the_perfect_film_of_the_13_within_4_Å_eV": -0.07, "greatest_eV": {"here": 1.04, "at_the_same_sites_in_the_perfect_film": 0.97}, "number_over_+0.8_eV": {"here": 2, "at_the_same_sites_in_the_perfect_film": 1}}, "rough_addition_to_the_shifts_beside_the_defect_if_it_were_alone,_with_no_background_or_free_carriers,_as_a_point_charge_in_the_film's_calculated_static_permittivity_eV": 0.34, "mean_seconds_for_one_hole_on_16_vCPUs,_with_the_last_two_starting_from_r²SCAN's_orbitals": {"the start in PBEsol": 202, "r²SCAN": 358, "LAK": 480, "HSE06": 2502}, "run_times": ["r²SCAN ground state, with core levels and field gradients, in VASP, 2 runs (176 to 177 atoms): 460 to 761 s each on 16 vCPUs (AMD EPYC).", "single points with a core hole in r²SCAN, then LAK, then HSE06, in VASP, 2 runs (176 atoms): 3,436 to 3,656 s each on 16 vCPUs (AMD EPYC).", "LAK ground state, with core levels and field gradients, in VASP (176 atoms): 1,339 s on 16 vCPUs (AMD EPYC).", "HSE06 ground state, with core levels and field gradients, in VASP (176 atoms): 3,067 s on 16 vCPUs (AMD EPYC)."]}